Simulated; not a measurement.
{"formula": "Ag2SnSe3", "space_group": "Imm2", "property": "Seebeck coefficient against doping and temperature", "of": {"carriers": "holes"}, "method": {"name": "Boltzmann equation at a constant relaxation time, on r²SCAN's bands with spin–orbit coupling and without rVV10", "program": "The DFT code and BoltzTraP2 26.3.1", "known_error": "In our tests on six undoped semimetals at 300 K, it had the wrong sign in four, and missed the measured coefficients by 9 to 177 μV/K. In later tests with the DFT code on ScAs and WSi₂, whose bands overlap by over 1 eV, it had the right signs, and missed their small coefficients by up to 7 μV/K. In our tests on 18 doped crystals with gaps under 1 eV in r²SCAN, it missed 76 measured coefficients by 24 μV/K in the median, and nine in ten by under 100."}, "notes": ["BoltzTraP2 interpolated the bands from 349 k-points that symmetry leaves distinct, and misses further points near the edges by about 1 meV.", "Each mass is that of one parabolic band with as many holes and the same conductivity or Seebeck coefficient. Those are of the holes alone, and count the undoped crystal's own among them.", "The values without an axis are for grains of all orientations side by side.", "While one sign of carrier conducts, the coefficient depends on how the relaxation time changes with energy, and not on its length. The second set of values has scattering in proportion to the density of states, which in doped crystals missed measurements by more, nearly always falling short, and sometimes had the wrong sign. Among undoped semimetals it had the measured sign in CoSi, NbP, NbAs, TaAs and ScAs, but on r²SCAN's bands not in Fe₂VAl.", "Doping only moves the Fermi level in the static crystal's bands, which is crude at 10²¹ per cm³. Phonon drag and polarons are left out, and whether the crystal can be so doped or so heated isn't calculated.", "The remaining notes are on the crystal's structure and ground state.", "r²SCAN+rVV10 puts Cu's and Ag's filled d levels too high, so such a compound's gap is typically 0.6 to 1.1 eV too narrow, and can close."], "caution": "Some of these results are doubtful; see the notes after them.", "structure": {"cell": {"a": 4.216, "b": 12.638, "c": 6.156}, "sites": [["Ag", "4d", 0, 0.3357, 0], ["Sn", "2a", 0, 0, 0.0338], ["Se", "2b", 0, 0.5, 0.2707], ["Se", "4d", 0, 0.1679, 0.2512]], "relaxed_in": "r²SCAN+rVV10", "starting_structure": "a calculated one from the Open Quantum Materials Database"}, "values": {"net_doping_per_cm3": [1e+18, 1e+19, 1e+20, 1e+21], "seebeck_coefficient_microvolt_per_K": {"300 K": [4, 32, 117, 21], "600 K": [-18, -3, 96, 46], "900 K": [-34, -27, 40, 71]}, "seebeck_coefficient_with_scattering_by_density_of_states_microvolt_per_K": {"300 K": [-75, -83, -23, 1], "600 K": [-43, -46, -50, 7], "900 K": [-35, -36, -39, 5]}, "seebeck_coefficient_by_axis_microvolt_per_K": {"a": {"300 K": [35, 62, 119, 18], "600 K": [9, 24, 110, 41], "900 K": [-24, -16, 53, 64]}, "b": {"300 K": [-99, -90, 79, 10], "600 K": [-114, -110, -30, 53], "900 K": [-108, -106, -73, 108]}, "c": {"300 K": [-37, -10, 120, 30], "600 K": [-41, -28, 86, 60], "900 K": [-26, -20, 45, 85]}}, "conductivity_over_relaxation_time_1e18_per_ohm_m_s": {"300 K": [2.8, 2.8, 5.5, 32], "600 K": [5.6, 5.6, 6.9, 31], "900 K": [9.4, 9.4, 9.6, 29]}, "conductivity_over_relaxation_time_by_axis_1e18_per_ohm_m_s": {"a": {"300 K": [5.5, 5.7, 13, 70], "600 K": [11, 11, 15, 66], "900 K": [19, 19, 20, 61]}, "b": {"300 K": [0.95, 0.82, 0.77, 3.9], "600 K": [2.1, 2.0, 1.4, 3.9], "900 K": [3.2, 3.1, 2.5, 4.2]}, "c": {"300 K": [1.8, 1.7, 2.8, 24], "600 K": [3.9, 3.8, 4.2, 23], "900 K": [6.3, 6.3, 6.3, 21]}}, "undoped_seebeck_coefficient_microvolt_per_K": {"300 K": 1, "600 K": -19, "900 K": -35}, "undoped_seebeck_coefficient_with_scattering_by_density_of_states_microvolt_per_K": {"300 K": -73, "600 K": -43, "900 K": -35}, "undoped_seebeck_coefficient_by_axis_microvolt_per_K": {"a": {"300 K": 31, "600 K": 7, "900 K": -25}, "b": {"300 K": -99, "600 K": -114, "900 K": -108}, "c": {"300 K": -39, "600 K": -42, "900 K": -27}}, "undoped_conductivity_over_relaxation_time_1e18_per_ohm_m_s": {"300 K": 2.8, "600 K": 5.6, "900 K": 9.4}, "undoped_conductivity_over_relaxation_time_by_axis_1e18_per_ohm_m_s": {"a": {"300 K": 5.5, "600 K": 11, "900 K": 19}, "b": {"300 K": 0.97, "600 K": 2.1, "900 K": 3.2}, "c": {"300 K": 1.8, "600 K": 3.9, "900 K": 6.3}}, "undoped_carriers_of_each_sign_per_cm3": {"300 K": 1.5e+19, "600 K": 3.9e+19, "900 K": 8.2e+19}, "fermi_level_below_the_valence_band_top_eV": {"300 K": [-0.03, -0.02, 0.04, 0.27], "600 K": [-0.05, -0.05, 0.01, 0.26], "900 K": [-0.07, -0.06, -0.01, 0.24]}, "conductivity_mass_in_electron_masses": {"300 K": [0.56, 0.56, 0.56, 0.87], "600 K": [0.61, 0.61, 0.62, 0.91], "900 K": [0.7, 0.7, 0.71, 0.98]}, "seebeck_mass_in_electron_masses": {"300 K": [1.4, 1.4, 1.3, 0.69], "600 K": [1.1, 1.1, 1.1, 0.78], "900 K": [1.0, 1.0, 1.0, 0.87]}, "highest_power_factor_over_relaxation_time_1e10_W_per_m_K2_s": {"300 K": 8.5, "600 K": 14, "900 K": 17}, "doping_at_that_power_factor_per_cm3": {"300 K": 2e+20, "600 K": 3e+20, "900 K": 6e+20}, "seebeck_coefficient_at_that_power_factor_microvolt_per_K": {"300 K": 102, "600 K": 102, "900 K": 93}, "with_a_coefficient_of_at_least_100_microvolt_per_K": {"highest_power_factor_over_relaxation_time_1e10_W_per_m_K2_s": {"900 K": 15}, "doping_at_that_power_factor_per_cm3": {"900 K": 4e+20}, "seebeck_coefficient_at_that_power_factor_microvolt_per_K": {"900 K": 100}}, "overlap_of_these_bands_eV": 0.02}, "ground_state": {"method": "r²SCAN+rVV10", "program": "dft", "energy_above_hull_meV_per_atom": 34, "magnetic_order": "none"}, "notes_on_the_results": {"notes": ["The undoped crystal's own electrons and holes change the coefficient by 10 μV/K or more up to 10²⁰ per cm³ at 300 K, up to 10²⁰ at 600 K and up to 10²⁰ at 900 K, and the second set's often at heavier doping and lower temperature too. Those values, of which some even have their sign reversed, hang on the overlap, and on giving electrons and holes the same relaxation time. r²SCAN can close a real gap.", "The bands have an overlap of 0.02 eV, against an overlap of 0.05 eV without spin–orbit coupling. A narrow gap or an overlap can change much with the method, and these results with it.", "Within 0.3 eV of their top, the valence bands have maxima at the zone-boundary point k = (0, 1, 0) (one valley). Here k is in the reciprocal axes of the conventional cell. Valleys with a barrier of under 15 meV between them count as one.", "If the real crystal has a gap, even HSE06 may leave it too narrow or closed, since the structure was relaxed without one, which can move the bonds that set it.", "The undoped values hang on the overlap, and the coefficient above all on the assumption that electrons and holes have the same relaxation time. At 300 K the two sets disagree even in its sign, so the bands alone don't settle it.", "The highest power factor is sought among the dopings of 10¹⁷ to 10²¹ per cm³ that give the coefficient the carriers' own sign, and leave the Fermi level within 0.5 eV of the overlap. At 900 K its coefficient is under 100 μV/K in size, so the carriers' own conduction of heat would leave a poor thermoelectric.", "The remaining notes are on the crystal's structure and ground state.", "Another structure of this formula, one built by analogy in space group Cc, lies 16 meV per atom below the crystal."]}, "run_times": {"this_property": ["r²SCAN single point, 2 runs (6 atoms): 8 s (72 k-points) and 24 s (540 k-points) on 4 vCPUs (AMD EPYC).", "r²SCAN single point with band energies, 2 runs (6 atoms, 320 k-points): 13 s (bands at 210 k-points) and 27 s (bands at 711 k-points) on 16 vCPUs (AMD EPYC).", "r²SCAN single point with band energies, 2 runs (6 atoms, 320 k-points): 21 s (bands at 18 k-points) and 23 s (bands at 36 k-points) on 4 vCPUs (AMD EPYC).", "r²SCAN+SOC single point with band energies, 4 runs (6 atoms, 320 k-points): from 28 s (bands at 143 k-points) to 31 s (bands at 86 k-points) on 16 vCPUs (AMD EPYC), summing to 2.0 min.", "BoltzTraP2, band interpolation and Boltzmann transport (6 atoms, 10 bands, 349 irreducible k-points): 18 s on 4 vCPUs (AMD EPYC).", "BoltzTraP2, band interpolation and search for valleys (6 atoms, 10 bands, 349 irreducible k-points): 11 s on 4 vCPUs (AMD EPYC).", "Together these used 49 vCPU-minutes."]}}